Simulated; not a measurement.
{"material": "Sc5Sn3", "space_group": "P6_3/mcm (193)", "method": "Plane-wave PAW DFT in our DFT code, on a perfect, fully ordered crystal, which may really be disordered, or stable only at another pressure or temperature. The main method, r²SCAN, relaxed it at 0 K within its space group, and searched its primitive cell for a lower electronic or magnetic state. Its Fermi surface is in r²SCAN, PBEsol, LAK (the meta-GGA of Lebeda, Aschebrock and Kümmel), HSE06 and r²SCAN with spin–orbit coupling, all from that structure and any moments, with no further search. Spin–orbit coupling is left out unless it's named. The interpolated bands were cut into sheets at a row of energies, for a thermal mean at 295 K, and Chambers's formula was summed over the electrons' semiclassical orbits on them, without magnetic breakdown. Except in any section on phonons, the scattering isn't calculated. Every state is assumed to have either the same mean free path λ or the same relaxation time, whose size then cancels from the weak-field Hall coefficient. In LAK and r²SCAN with spin–orbit coupling the sheets are the program's coarser ones, since the run with the usual ones failed. The Hall tensors for assumed scattering in LAK and r²SCAN with spin–orbit coupling, at 295 K, and any bands' parts of them, come instead from further runs, in which our own code summed the weak-field limit of Chambers's formula over the sheets' triangles, with no orbits. Those sheets were cut at the usual accuracy.", "definitions": "The Hall tensor R is that of E = (R B) × J, and is negative for electrons. Its mean is a third of its trace. The Hall density is 1/|eR|, from that mean, and counts the carriers only for a single round pocket. ρλ is the resistivity times an equal path, and its mean is that of the mean conductivity. The Hall mobility is the size of the mean R over the mean resistivity, so in an anisotropic metal it mixes directions. It's left out where the anisotropy is extreme, or puts it above the mobility for every choice of axes. The ballistic conductance is per area of the named plane. x lies along a, y in the plane of a and b, and z at right angles to both.", "tests": "Our tests, as shares of a Hall tensor's largest component (or of 0.5e-10 m³/C, if that is more), for assumed scattering: in the main method, finer meshes and sheets moved about 4,000 metals' tensors at 0 K by a median 0.3%, about one in 100 by over 10%, and the worst by 56%. Our own sum over the triangles stands in for the orbits where the usual sheets failed, where ρλ differs over tenfold between directions, or where the tensors at 0 and 295 K lie very far apart. In PBEsol, VASP with BoltzTraP2 repeated 131 cells of up to 8 atoms within a median 2.5% for equal paths and 5% for equal times, though a tenth were over about 20% off, and the worst 73%. The finer settings moved the mean transverse magnetoresistance at 100 T nm by a median 0.3% of itself and up to 20%, where it's over 0.001%. HSE06's k-mesh is twice as coarse as the others', and neither it nor the phonons' meshes were tested.", "lab_check": "Our Hall coefficients missed their lab check, which was fixed beforehand for equal paths. In 15 nonmagnetic compounds at room temperature, two of them silicides and none an aluminide, the main method's differed from the measured ones by a median 59%, with one sign wrong, and 5 of 14 elements' signs were wrong too. For equal times the compounds' differed by 57%, with no sign wrong. With the phonons' own scattering they differed by 39%, with no sign wrong, in the 14 that gave a value. Most of the measurements are of films or were read off figures, and three doubtful ones were left out. Other studies of three of our worst misses, which we looked for only afterwards, differ from those used by up to tenfold and lie nearer to ours, so these figures may overstate our errors up to twofold.", "series": ["Crystals in P6_3/mcm with 6 Sn and 4+6 X in the primitive cell: Hall coefficients", "Crystals in P6_3/mcm with 4+6 Sc and 6 X in the primitive cell: Hall coefficients"], "doubts": ["Some of these results are doubtful; see the notes after them."], "with_the_phonons'_scattering": "Its phonons weren't calculated, so its stability is unchecked too.", "Hall_coefficient_at_295_K_for_assumed_scattering_1e-10_m3_C": {"r²SCAN": {"equal_mean_free_paths": {"field along a": -5.35, "field along c": -4.53, "mean": -5.07}, "equal_relaxation_times": {"field along a": -7.83, "field along c": 3.53, "mean": -4.04}}, "PBEsol": {"equal_mean_free_paths": {"field along a": -6.59, "field along c": -5.34, "mean": -6.17}, "equal_relaxation_times": {"field along a": -13.0, "field along c": 1.05, "mean": -8.31}}, "LAK": {"equal_mean_free_paths": {"field along a": -4.61, "field along c": -7.01, "mean": -5.41}, "equal_relaxation_times": {"field along a": -7.28, "field along c": -0.212, "mean": -4.93}}, "HSE06": {"equal_mean_free_paths": {"field along a": -4.62, "field along c": -3.16, "mean": -4.13}, "equal_relaxation_times": {"field along a": -3.34, "field along c": 6.0, "mean": -0.226}}, "r²SCAN with spin–orbit coupling": {"equal_mean_free_paths": {"field along a": -5.52, "field along c": -5.09, "mean": -5.38}, "equal_relaxation_times": {"field along a": -9.11, "field along c": 2.58, "mean": -5.21}}}, "its_mean_for_equal_paths": {"sign": "All 5 methods with a value have it negative, though they share that assumption.", "range_across_methods_1e-10_m3_C": 2.04, "as_percent_of_their_mean_size": 39.0}, "from_that_mean": {"r²SCAN": {"sign": "as of electrons", "Hall_density_1e22_per_cm3": 1.23, "Hall_density_per_atom": 0.288, "Hall_mobility_for_each_nm_of_path_cm2_V_s": 1.38}, "PBEsol": {"sign": "as of electrons", "Hall_density_1e22_per_cm3": 1.01, "Hall_density_per_atom": 0.237, "Hall_mobility_for_each_nm_of_path_cm2_V_s": 1.7}, "LAK": {"sign": "as of electrons", "Hall_density_1e22_per_cm3": 1.15, "Hall_density_per_atom": 0.27, "Hall_mobility_for_each_nm_of_path_cm2_V_s": 1.55}, "HSE06": {"sign": "as of electrons", "Hall_density_1e22_per_cm3": 1.51, "Hall_density_per_atom": 0.353, "Hall_mobility_for_each_nm_of_path_cm2_V_s": 1.12}, "r²SCAN with spin–orbit coupling": {"sign": "as of electrons", "Hall_density_1e22_per_cm3": 1.16, "Hall_density_per_atom": 0.272, "Hall_mobility_for_each_nm_of_path_cm2_V_s": 1.45}}, "by_band_in_r²SCAN_for_equal_paths": {"about": "The bands near the Fermi level, upwards in energy, but for those with next to no part. Two that a screw axis sticks together on a face of the zone count as one.", "bands": [{"percent_of_the_conductivity": 0.0, "part_of_the_mean_Hall_coefficient_1e-10_m3_C": 0.009}, {"percent_of_the_conductivity": 90.5, "part_of_the_mean_Hall_coefficient_1e-10_m3_C": -0.502}, {"percent_of_the_conductivity": 9.5, "part_of_the_mean_Hall_coefficient_1e-10_m3_C": -4.58}]}, "magnetoresistance": {"about": "The rise of the resistivity in a field, in % and to no finer than 0.001, for equal paths. It depends only on the field times the path. A mean is over fields and currents along x, y and z. These values have no lab check.", "transverse_mean": {"r²SCAN": {"100 T nm": 2.2, "1000 T nm": 57.0}, "PBEsol": {"100 T nm": 2.5, "1000 T nm": 57.0}, "LAK": {"100 T nm": 2.5, "1000 T nm": 59.0}, "HSE06": {"100 T nm": 2.0, "1000 T nm": 56.0}, "r²SCAN with spin–orbit coupling": {"100 T nm": 2.0, "1000 T nm": 56.0}}, "longitudinal_mean": {"r²SCAN": {"100 T nm": 0.9, "1000 T nm": 19.0}, "PBEsol": {"100 T nm": 1.0, "1000 T nm": 19.0}, "LAK": {"100 T nm": 0.84, "1000 T nm": 17.0}, "HSE06": {"100 T nm": 0.75, "1000 T nm": 18.0}, "r²SCAN with spin–orbit coupling": {"100 T nm": 0.78, "1000 T nm": 18.0}}, "in_r²SCAN_at_100_T_nm": {"field along x": {"current along x": 1.2, "current along y": 2.7, "current along z": 1.4}, "field along y": {"current along x": 2.8, "current along y": 1.2, "current along z": 1.4}, "field along z": {"current along x": 2.5, "current along y": 2.5, "current along z": 0.28}}}, "Fermi_surface": {"r²SCAN": {"rho_lambda_1e-16_ohm_m2": {"along a": 39.3, "along c": 32.4, "mean": 36.7}, "mean_speed_1e5_m_s": 2.07, "ballistic_conductance_1e15_S_m2": {"(0001)": 0.219, "(10-10)": 0.191, "(11-20)": 0.191, "(10-11)": 0.211}}, "PBEsol": {"rho_lambda_1e-16_ohm_m2": {"along a": 39.2, "along c": 31.7, "mean": 36.3}, "mean_speed_1e5_m_s": 1.93, "ballistic_conductance_1e15_S_m2": {"(0001)": 0.223, "(10-10)": 0.193, "(11-20)": 0.192, "(10-11)": 0.214}}, "LAK": {"rho_lambda_1e-16_ohm_m2": {"along a": 35.7, "along c": 33.5, "mean": 34.9}, "mean_speed_1e5_m_s": 2.17, "ballistic_conductance_1e15_S_m2": {"(0001)": 0.218, "(10-10)": 0.208, "(11-20)": 0.207, "(10-11)": 0.218}}, "HSE06": {"rho_lambda_1e-16_ohm_m2": {"along a": 40.1, "along c": 31.7, "mean": 36.8}, "mean_speed_1e5_m_s": 2.55, "ballistic_conductance_1e15_S_m2": {"(0001)": 0.22, "(10-10)": 0.188, "(11-20)": 0.187, "(10-11)": 0.212}}, "r²SCAN with spin–orbit coupling": {"rho_lambda_1e-16_ohm_m2": {"along a": 39.9, "along c": 32.5, "mean": 37.1}, "mean_speed_1e5_m_s": 2.02, "ballistic_conductance_1e15_S_m2": {"(0001)": 0.217, "(10-10)": 0.189, "(11-20)": 0.188, "(10-11)": 0.209}}}, "at_0_K": {"Hall_coefficient_1e-10_m3_C": {"r²SCAN": {"equal_mean_free_paths": {"field along a": -4.26, "field along c": -1.54, "mean": -3.36}, "equal_relaxation_times": {"field along a": -6.72, "field along c": 5.31, "mean": -2.71}}}, "largest_change_of_a_component_with_finer_meshes_and_sheets_in_r²SCAN": {"equal_mean_free_paths": {"1e-10_m3_C": 0.022, "percent_of_the_largest_component": 0.5}, "equal_relaxation_times": {"1e-10_m3_C": 0.077, "percent_of_the_largest_component": 1.1}}}, "copper_calculated_likewise": {"Hall_coefficient_at_295_K_1e-10_m3_C": {"with_the_phonons'_scattering": {"r²SCAN": -0.399, "PBEsol": -0.389, "RPBE": -0.477}, "equal_mean_free_paths": {"r²SCAN": -0.357, "PBEsol": -0.358, "LAK": -0.35, "HSE06": -0.375}, "equal_relaxation_times": {"r²SCAN": -0.452, "PBEsol": -0.453, "LAK": -0.444, "HSE06": -0.472}}, "transverse_magnetoresistance_at_100_T_nm_percent": {"r²SCAN": 0.027, "PBEsol": 0.027, "LAK": 0.027, "HSE06": 0.028}}, "structure_in_r²SCAN": {"conventional_cell": {"lengths_A": [8.4247, 8.4247, 6.096], "angles_deg": [90.0, 90.0, 120.0]}, "primitive_vectors_A": [[8.4247, 0.0, 0.0], [-4.2124, 7.296, 0.0], [0.0, 0.0, 6.096]], "fractional_sites": [["Sc", 0.3333, 0.6667, 0.0], ["Sc", 0.6667, 0.3333, 0.5], ["Sc", 0.6667, 0.3333, 0.0], ["Sc", 0.3333, 0.6667, 0.5], ["Sc", 0.2373, 0.0, 0.25], ["Sc", 0.0, 0.2373, 0.25], ["Sc", 0.7627, 0.7627, 0.25], ["Sc", 0.7627, 0.0, 0.75], ["Sc", 0.0, 0.7627, 0.75], ["Sc", 0.2373, 0.2373, 0.75], ["Sn", 0.606, 0.0, 0.25], ["Sn", 0.0, 0.606, 0.25], ["Sn", 0.394, 0.394, 0.25], ["Sn", 0.394, 0.0, 0.75], ["Sn", 0.0, 0.394, 0.75], ["Sn", 0.606, 0.606, 0.75]]}, "notes_on_the_results": {"doubts": ["In HSE06 the program warned of a possible lower state, with a gap or unpaired spins, though true metals can get that warning too. None was searched for.", "For a field along at least one axis, the Hall coefficient's sign depends on the scattering."]}, "run_times": ["r²SCAN relaxation of the crystal, with a search for lower electronic states, in our DFT code (16 atoms): 125 s on 32 vCPUs (AMD EPYC).", "r²SCAN Fermi sheets at 295 K, with their orbits in a magnetic field, in our DFT code (16 atoms): 294 s on 16 vCPUs (AMD EPYC).", "r²SCAN Fermi sheets at 0 K, with their orbits in a magnetic field, in our DFT code, 2 runs (16 atoms): 51 to 134 s each on 16 vCPUs (AMD EPYC 9755, Intel Xeon).", "PBEsol Fermi sheets at 295 K, with their orbits in a magnetic field, in our DFT code (16 atoms): 344 s on 16 vCPUs (Intel Xeon).", "LAK Fermi sheets at 295 K, with their orbits in a magnetic field, in our DFT code, in which at least one calculation stopped for want of memory: 92 s on 16 vCPUs (AMD EPYC).", "LAK Fermi sheets at 295 K, with their orbits in a magnetic field, in our DFT code (16 atoms): 43 s on 16 vCPUs (Intel Xeon).", "HSE06 Fermi sheets at 295 K, with their orbits in a magnetic field, in our DFT code (16 atoms): 382 s on 16 vCPUs (Intel Xeon).", "r²SCAN with spin–orbit coupling Fermi sheets at 295 K, with their orbits in a magnetic field, in our DFT code, in which at least one calculation stopped for want of memory: 327 s on 16 vCPUs (AMD EPYC 9755).", "r²SCAN with spin–orbit coupling Fermi sheets at 295 K, with their orbits in a magnetic field, in our DFT code (16 atoms): 64 s on 16 vCPUs (AMD EPYC).", "LAK Fermi sheets at 295 K, for the sum over their triangles, in our DFT code, 2 runs (16 atoms): 55 to 265 s each on 16 vCPUs (Intel Xeon).", "r²SCAN with spin–orbit coupling Fermi sheets at 295 K, for the sum over their triangles, in our DFT code, 2 runs (16 atoms): 142 to 468 s each on 16 vCPUs (AMD EPYC)."]}